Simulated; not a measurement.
{"formula": "CsLi2TlCl6", "space_group": "Cm", "property": "electric field gradients and quadrupole couplings", "method": {"name": "r²SCAN+rVV10", "program": "dft", "known_error": "In our tests on 74 crystals, 83 quadrupole couplings of various elements lay typically 10% from the measured ones, and within 25% four times in five, though small ones can be far off."}, "notes": ["The gradients are for atoms at rest. Vzz is the tensor's principal value of largest size. A coupling is the size of eQVzz/h, for the isotope's tabulated quadrupole moment Q (Stone, IAEA, INDC(NDS)-0833, 2021). A site's number counts its element's sites in the structure's order.", "Spin–orbit coupling is left out, which can move the gradients at and beside Tl. In our tests it moved some heavy elements' by next to nothing, and Bi's in Bi₂Se₃ by over half.", "We haven't compared a gradient at Tl with measurement, so the known error doesn't cover it.", "The remaining notes are on the crystal's structure and ground state.", "The gap of a halide in r²SCAN+rVV10 is typically 25 to 35% too narrow, by our tests."], "caution": "Some of these results are doubtful; see the notes after them.", "values": {"sites": {"Cs": {"Vzz_1e21_V_per_m2": 2.63, "asymmetry": 0.06, "isotope": "133Cs", "quadrupole_coupling_size_MHz": 0.218, "highest_NQR_line_MHz": 0.047}, "Li1": {"Vzz_1e21_V_per_m2": -0.015, "asymmetry": 0.29, "isotope": "7Li", "quadrupole_coupling_size_MHz": 0.015, "highest_NQR_line_MHz": 0.007}, "Li2": {"Vzz_1e21_V_per_m2": 0.061, "asymmetry": 0.81, "isotope": "7Li", "quadrupole_coupling_size_MHz": 0.059, "highest_NQR_line_MHz": 0.033}, "Tl": {"Vzz_1e21_V_per_m2": 7.04, "asymmetry": 0.1}, "Cl1": {"Vzz_1e21_V_per_m2": 16.4, "asymmetry": 0.27, "Vzz_axis": "towards a neighbouring Tl", "isotope": "35Cl", "quadrupole_coupling_size_MHz": 32.4, "highest_NQR_line_MHz": 16.4}, "Cl2": {"Vzz_1e21_V_per_m2": 9.01, "asymmetry": 0.28, "Vzz_axis": "at 18° to its shortest bond (to Li)", "isotope": "35Cl", "quadrupole_coupling_size_MHz": 17.8, "highest_NQR_line_MHz": 9.01}, "Cl3": {"Vzz_1e21_V_per_m2": 10.6, "asymmetry": 0.28, "Vzz_axis": "at 30° to its shortest bond (to Li)", "isotope": "35Cl", "quadrupole_coupling_size_MHz": 21.0, "highest_NQR_line_MHz": 10.6}, "Cl4": {"Vzz_1e21_V_per_m2": 16.2, "asymmetry": 0.07, "Vzz_axis": "towards a neighbouring Tl", "isotope": "35Cl", "quadrupole_coupling_size_MHz": 32.0, "highest_NQR_line_MHz": 16.0}}}, "structure": {"cell": {"a": 11.951, "b": 7.282, "c": 8.733, "beta": 132.17}, "sites": [["Cs", "2a", 0, 0, 0], ["Li", "2a", 0.2795, 0, 0.6688], ["Li", "2a", 0.5136, 0, 0.2967], ["Tl", "2a", 0.8178, 0, 0.3422], ["Cl", "2a", 0.0876, 0, 0.6811], ["Cl", "2a", 0.5078, 0, 0.014], ["Cl", "4b", 0.2327, 0.2692, 0.4865], ["Cl", "4b", 0.3249, 0.2439, 0.154]], "relaxed_in": "r²SCAN+rVV10", "starting_structure": "a calculated one from the Alexandria database"}, "ground_state": {"method": "r²SCAN+rVV10", "program": "dft", "energy_above_hull_meV_per_atom": 55, "magnetic_order": "none"}, "notes_on_the_results": {"notes": ["By Löwdin's projections, Cl1's p orbital along the axis of Vzz holds 1.64 electrons, and the two across it 1.92 each on average; Cl3's p orbital along the axis of Vzz holds 1.73 electrons, and the two across it 1.91 each on average; Cl4's p orbital along the axis of Vzz holds 1.64 electrons, and the two across it 1.91 each on average. These counts move charge from anions to cations, so they compare only between sites with like neighbours, and to about 0.03 electron. In our tests such counts followed large changes of a gradient, but not always those of about 10%.", "Where the asymmetry is near 1, Vzz's sign and axis say little."]}, "run_times": {"this_property": ["r²SCAN+rVV10 single point with electric field gradients (10 atoms, 150 k-points): 15 s on 16 vCPUs (Intel Xeon).", "r²SCAN+rVV10 single point (10 atoms, 150 k-points): 18 s on 16 vCPUs (Intel Xeon).", "Together these used 8.8 vCPU-minutes."]}}